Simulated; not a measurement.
{"formula": "ZnInAlSe4", "space_group": "I-4", "property": "Pockels effect", "method": {"name": "r²SCAN perturbation theory for χ⁽²⁾, the Raman tensors and the Born charges, and r²SCAN+rVV10 finite displacements for the vibrations at Γ, in a clamped cell at 0 K and at low optical frequency", "program": "The DFT code, with our own scripts for combining those by Veithen, Gonze and Ghosez's formula", "known_error": "In our tests on ten bulk crystals with gaps over 1.5 eV in r²SCAN, a main entry was typically 16% from the measured one and 0.6 to 1.3 times it, but three or four times off against films of AlN and GaN, and other entries were rougher."}, "notes": ["r is in Voigt's notation, with x, y and z along a, b and c. Symmetry gives the entries that aren't listed, and all change sign in the inverted crystal.", "Each largest value is over all polarisations of the light and directions of the field. The field's sense, which isn't given, is the one that makes r positive, and its parts' signs follow that.", "A field E changes the refractive index n by −n³rE/2.", "The remaining notes are on the crystal's structure and ground state.", "The gap in r²SCAN+rVV10 is typically 20 to 30% too narrow, by our tests."], "values": {"largest_r_pm_per_V": 3.8, "largest_n3r_pm_per_V": 59.0, "largest_n3r_over_the_permittivity_along_the_field_pm_per_V": 6.35, "of_the_largest_r": {"light_polarised": "at θ = 51° from z and φ = −44° from x", "field": "at θ = 63° from z and φ = −44° from x", "electrons_part_pm_per_V": 2.96, "ions_part_pm_per_V": 0.83, "clamped_permittivity_along_the_field": 9.3, "vibrations_that_give_most": [{"frequency_cm-1": 74, "part_pm_per_V": 1.26, "kinetic_energy": "66% on Se, 21% on In and 11% on Zn"}, {"frequency_cm-1": 210, "part_pm_per_V": -0.48, "kinetic_energy": "65% on Se and 31% on In"}]}, "r_pm_per_V": {"r41": 3.45, "r63": 2.87, "r13": -0.11, "r51": -0.1}, "electrons_parts_pm_per_V": {"r41": 2.58, "r63": 2.57, "r13": -0.26, "r51": -0.26}, "ions_parts_pm_per_V": {"r41": 0.87, "r63": 0.3, "r13": 0.15, "r51": 0.16}, "refractive_indices_for_light_polarised": {"across c": 2.498, "along c": 2.493}}, "structure": {"cell": {"a": 5.711, "c": 10.931}, "sites": [["Zn", "2a", 0, 0, 0], ["In", "2b", 0, 0, 0.5], ["Al", "2c", 0, 0.5, 0.25], ["Se", "8g", 0.2337, 0.2449, 0.8614]], "relaxed_in": "r²SCAN+rVV10", "starting_structure": "a calculated one, made by putting other elements into a structure from the Materials Project or the Crystallography Open Database and relaxing it with the learned potential PET-OMat"}, "ground_state": {"method": "r²SCAN+rVV10", "program": "dft", "energy_above_hull_meV_per_atom": 0, "magnetic_order": "none"}, "notes_on_the_results": {"notes": ["The electrons' response keeps r²SCAN's own gap, which is about 2.0 eV on its k-mesh, though a mesh can miss the band edges. The cell is clamped, as above its acoustic resonances, so the part that a piezoelectric strain adds is left out.", "The product n³r is largest for about the same light and field as r.", "The ratio of n³r to the clamped permittivity along the field is largest for about the same light and field as r."]}, "run_times": {"this_property": ["r²SCAN DFPT Raman tensors and χ⁽²⁾ with their ground state (7 atoms, 4×4×4 k-mesh, 7×7×7 k-mesh for the density and further k-points of its own for the field's response): 2.8 min on 16 vCPUs (AMD EPYC).", "r²SCAN+rVV10 finite-difference Γ-point phonons with their ground state (7 atoms, 75 k-points): 93 s on 4 vCPUs (Intel Xeon 6975P-C).", "r²SCAN DFPT permittivity and Born charges with their ground state (7 atoms, 75 k-points, 7×7×7 k-mesh for the density and further k-points of its own for the field's response): 2.1 min on 4 vCPUs (Intel Xeon 6975P-C).", "Together these used 59 vCPU-minutes."]}}